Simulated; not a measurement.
{"formula": "KVO2(SO4)·H2O", "space_group": "P2_12_12_1", "property": "a calculation that gave no result", "of": {"calculation": "Bader's analysis"}, "method": {"name": "Bader's analysis, for the crystal as relaxed in r²SCAN", "program": "dft"}, "notes": ["The remaining notes are on the crystal's structure and ground state.", "The gap in r²SCAN is typically 20 to 30% too narrow, by our tests."], "structure": {"cell": {"a": 4.628, "b": 10.798, "c": 11.481}, "sites": [["K", "4a", 0.2057, 0.0932, 0.0904], ["V", "4a", 0.1695, 0.298, 0.403], ["H", "4a", 0.1397, 0.054, 0.3455], ["H", "4a", 0.1939, 0.5741, 0.1543], ["S", "4a", 0.1401, 0.1656, 0.7996], ["O", "4a", 0.0115, 0.6145, 0.1712], ["O", "4a", 0.0366, 0.0466, 0.8454], ["O", "4a", 0.104, 0.7363, 0.7569], ["O", "4a", 0.1191, 0.801, 0.9859], ["O", "4a", 0.1393, 0.8638, 0.2086], ["O", "4a", 0.1937, 0.5686, 0.9242], ["O", "4a", 0.2559, 0.2442, 0.8912]], "relaxed_in": "r²SCAN", "starting_structure": "a calculated one from the Materials Project"}, "ground_state": {"method": "r²SCAN", "program": "dft", "energy_above_hull_meV_per_atom": 1, "magnetic_order": "none"}, "notes_on_the_results": {"notes": ["The DFT code has no result, since this run didn't finish."]}, "run_times": {"this_calculation": ["r²SCAN single point with Bader charges, stopped by an error, 3 runs (48 atoms, 72 k-points): 4.7 to 7.1 min each on 16 vCPUs (AMD EPYC), summing to 17 min."]}}